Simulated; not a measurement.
{"formula": "RbAgPtF6", "space_group": "P312", "property": "relaxed structure and formation energy", "method": {"name": "r²SCAN", "program": "our DFT code", "known_error": "On oxides and halides in our tests, it missed measured formation enthalpies by 0.07 eV per atom and volumes by 1% on average. Its competing phases and elements may have used any of our builds. Put on one zero, their energies agreed within 0.13 meV per atom in nine of ten, but about one magnetic run in fifty ended in another state."}, "notes": ["A learned potential took the relaxation's first steps, and DFT finished it. No distortion of lower symmetry was looked for, except any that an order of spins or orbitals brings, so the crystal may be unstable against one.", "The values with spin–orbit coupling rest on a further run, with no atom moved. All the others leave it out. In our tests on six compounds, our DFT code and VASP differed by 0.01 eV per atom on average in the coupling's effect on the formation energy.", "The hull is built from a list of measured and predicted phases of these elements, in the same method. Most of those were relaxed by a learned potential and then loosely by DFT, which in a few left the potential's cell as it was.", "In our tests the cohesive energies of 22 transition metals missed by 0.4 eV per atom on average, and a compound carries its elements' errors in proportion.", "The formation energy is relative to bcc Rb, fcc Ag, fcc Pt and F₂ molecules.", "Our list of phases has no other structure of this formula, so none was compared.", "r²SCAN puts Cu's and Ag's filled d levels too high, so such a compound's gap is typically 1 to 2 eV too narrow, and can close."], "values": {"formation_energy_eV_per_atom": -1.893, "energy_above_hull_meV_per_atom": 28, "cohesive_energy_eV_per_atom": 3.51, "band_gap_eV": 2.71, "gap_is_direct": false, "least_direct_gap_eV": 2.73, "density_g_per_cm3": 4.8, "volume_Å3_per_atom": 19.29, "magnetic_order": "none", "formation_energy_with_spin_orbit_eV_per_atom": -1.908, "band_gap_with_spin_orbit_eV": 2.66, "least_direct_gap_with_spin_orbit_eV": 2.68, "dimensions_of_bonding": 3, "is_polar": false, "nearest_neighbours_Å": {"Pt–F": 1.95, "Ag–F": 2.45, "Rb–F": 2.81}, "neighbours": {"Rb": "6 F at 2.81 Å [RbF₆ octahedron, angles 84 to 102°]", "Ag": "6 F at 2.45 Å", "Pt": "6 F at 1.95 Å [PtF₆ octahedron]", "F": "1 Pt at 1.95 Å, 1 Ag at 2.45 Å (Pt–F–Ag 104°) and 1 Rb at 2.81 Å"}, "shortest_distances_of_other_pairs_Å": {"Ag–Pt": 3.47}, "lowest_mixture_of_other_formulas": [{"formula": "Ag2PtF6", "space_group": "P4_2/mnm", "share_of_atoms": 0.5, "formation_energy_eV_per_atom": -1.451, "structure_is_from": "OQMD"}, {"formula": "Rb2PtF6", "space_group": "P-3m1", "share_of_atoms": 0.5, "formation_energy_eV_per_atom": -2.391, "structure_is_from": "the Materials Project"}], "energy_above_that_mixture_meV_per_atom": 28}, "structure": {"cell": {"a": 6.013, "c": 5.545}, "sites": [["Rb", "1a", 0, 0, 0], ["Ag", "1d", "1/3", "2/3", 0.5], ["Pt", "1f", "2/3", "1/3", 0.5], ["F", "6l", 0.4, 0.0612, 0.6948]], "relaxed_in": "r²SCAN", "before_relaxation": {"source": "a calculated one from the Alexandria database", "space_group": "P312", "cell": {"a": 6.151, "c": 5.46}, "sites": [["Rb", "1a", 0, 0, 0], ["Ag", "1d", "1/3", "2/3", 0.5], ["Pt", "1f", "2/3", "1/3", 0.5], ["F", "6l", 0.401, 0.0605, 0.6982]]}}, "notes_on_the_results": {"notes": ["Through its 6 F, Ag shares edges with 3 Pt. Through its 6 F, Pt shares edges with 3 Ag. That count leaves out Rb.", "No moments survive from a start with parallel spins.", "The band gap is indirect, from a point near k = (0.33, 0.33, 0.05) to a point near k = (0.66, −0.32, 0.19). At their nearest, the two edges' k-points lie 0.27 Å⁻¹ apart. The least direct gap lies at a point near k = (0.67, −0.33, 0.13). Here k is in the reciprocal axes of the conventional cell."]}, "run_times": {"relaxation_and_ground_state": ["The learned potential PET-MAD, first guess at the structure, which DFT may not use (9 atoms): 11 s on 4 vCPUs (Intel Xeon).", "Our DFT code, r²SCAN single point, 3 runs (9 atoms): from 9 s (4×4×4 k-mesh) to 18 s (4×4×4 k-mesh, spin-polarised) on 4 vCPUs (Intel Xeon), summing to 44 s.", "Our DFT code, r²SCAN relaxation (9 atoms, 4×4×4 k-mesh, 6 steps): 18 s on 4 vCPUs (Intel Xeon).", "Our DFT code, r²SCAN single point with band energies, 3 runs (9 atoms, 4×4×4 k-mesh): from 15 s (bands at 68 k-points) to 31 s (bands at 42 k-points) on 4 vCPUs (Intel Xeon), summing to 64 s.", "Our DFT code, r²SCAN+SOC single point with band energies (9 atoms, 4×4×4 k-mesh, bands at 12 k-points): 28 s on 4 vCPUs (Intel Xeon).", "Together these used 11 vCPU-minutes."]}}